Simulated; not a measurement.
{"formula": "MgHgSe2", "space_group": "I-42d", "property": "refractive index and optical absorption", "method": {"name": "r²SCAN+rVV10 by independent particles, moved to HSE06's gap, without excitons, local fields, phonons or spin–orbit coupling", "program": "dft", "known_error": "In our tests on 54 crystals with direct gaps over 1.2 eV, it missed the refractive index measured below the gap by 3% on average, while Abbe numbers were about a quarter too high, and absorption near the edge was often only half the measured."}, "notes": ["The onsets share the error of HSE06's gap. In our tests on 150 semiconductors to which it gave 1 to 4 eV, HSE06 missed the measured gap by 0.3 eV on average, and was up to about 1 eV too narrow in ionic ones.", "The remaining notes are on the crystal's structure and ground state.", "The gap in r²SCAN+rVV10 is typically 20 to 30% too narrow, by our tests."], "caution": "Some of these results are doubtful; see the notes after them.", "structure": {"cell": {"a": 6.01, "c": 12.147}, "sites": [["Mg", "4a", 0, 0, 0], ["Hg", "4b", 0, 0, 0.5], ["Se", "8d", 0.2347, 0.25, 0.125]], "relaxed_in": "r²SCAN+rVV10", "starting_structure": "a calculated one from the Alexandria database"}, "values": {"refractive_index_at_long_wavelengths": 2.51, "electronic_permittivity": 6.32, "refractive_index_at_589_nm": 2.81, "refractive_index_at_589_nm_by_polarisation": {"across c": 2.83, "along c": 2.79}, "birefringence_at_long_wavelengths": 0.016, "birefringence_at_589_nm": 0.036, "abbe_number": null, "onset_of_direct_absorption_at_1_per_μm_eV": 1.74, "onset_above_band_gap_eV": 0.04, "onset_of_direct_absorption_at_10_per_μm_eV": 2.81, "direct_absorption_at_589_nm_per_μm": 5.0, "efficiency_of_an_ideal_solar_cell_0.5_μm_thick_by_direct_absorption_percent": 27.4}, "ground_state": {"method": "r²SCAN+rVV10", "program": "dft", "energy_above_hull_meV_per_atom": 36, "magnetic_order": "none"}, "notes_on_the_results": {"notes": ["Every transition is moved up by 0.48 eV, which makes the least direct gap 1.69 eV, as in HSE06. That is also its band gap.", "The transition across r²SCAN+rVV10's least direct gap, at Γ, is allowed: its Kane energy 2|p|²/m is 2.69 eV, as a mean over polarisations (0.00 across c and 8.1 along c). Another strong transition lies only 0.04 eV higher, and isn't counted.", "The polarisations' onsets lie close together: their spread, from where one reaches 1 per μm to where all do, is 0.03 eV.", "Up to 9 eV, the mean ε₂, smoothed by 0.1 eV, has 5 peaks, of which the lowest in energy and the most prominent are 8.6 at 3.6 eV, 8.1 at 6.3 eV, 7.0 at 7.3 eV and 8.0 at 8.1 eV.", "Light of 589 nm lies above the direct gap, so the index there is the real part of a complex one, which we haven't tested and which can change fast with the wavelength. The mean index rises by 0.0199 from 656 to 486 nm, for an Abbe number of 91.0, which doesn't count, since the crystal absorbs at or near those wavelengths.", "Sunlight (AM1.5G) offers 22.6 mA/cm² above the band gap of 1.69 eV, of which a film 500 nm thick on a mirror, with no reflection at its front, absorbs 21.3. With only the radiative loss of a perfect absorber with that gap, a film's efficiency would be 27.4%.", "Spin–orbit coupling, which is left out, narrows the least direct gap by 0.11 eV, and may move the onsets by as much."]}, "run_times": {"this_property": ["HSE06 single point with band energies (8 atoms, 75 k-points, bands at 3 k-points): 26 s on 16 vCPUs (AMD EPYC).", "r²SCAN+rVV10 single point with independent-particle optics (8 atoms, 75 k-points, 102 bands, k·p interpolation between the k-points): 51 s on 4 vCPUs (AMD EPYC).", "r²SCAN+rVV10 single point with independent-particle optics (8 atoms, 75 k-points, 1 k-point for the optics, 13 empty bands): 33 s on 4 vCPUs (AMD EPYC).", "Together these used 13 vCPU-minutes."]}}